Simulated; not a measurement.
{"formula": "La2MgAl", "space_group": "Imm2", "property": "relaxed structure and formation energy", "method": {"name": "r²SCAN", "program": "dft", "known_error": "On alloys and other crystals with few anions or none in our tests, it missed measured formation enthalpies by 0.05 eV per atom and volumes by 1.5% on average. Its competing phases and elements may have used any of our builds. Put on one zero, their energies agreed within 0.13 meV per atom in nine of ten, but about one magnetic run in fifty ended in another state."}, "notes": ["The hull is built from a list of measured and predicted phases of these elements, in the same method. Most of those were relaxed by a learned potential and then loosely by DFT, which in a few left the potential's cell as it was.", "The states at the Fermi level are averaged over about 0.1 eV.", "A label such as La1 counts that element's sites, in the structure's order.", "The formation energy is relative to double hcp La, hcp Mg and fcc Al."], "caution": "Some of these results are doubtful; see the notes after them.", "values": {"formation_energy_eV_per_atom": -0.23, "energy_above_hull_meV_per_atom": 66, "cohesive_energy_eV_per_atom": 3.52, "band_gap_eV": 0.0, "states_at_fermi_level_per_eV_per_atom": 0.92, "unenhanced_sommerfeld_coefficient_mJ_per_K2_per_mol_of_atoms": 2.17, "density_g_per_cm3": 4.76, "volume_Å3_per_atom": 28.68, "magnetic_order": "ferromagnetic", "kind_of_order_is_decided_in_this_method": false, "net_moment_μB_per_formula_unit": 0.22, "dimensions_of_bonding": 3, "is_polar": true, "nearest_neighbours_Å": {"Mg–Al": 2.81, "La–Al": 3.35, "La–Mg": 3.38}, "neighbours": {"La1": "4 Mg at 3.38 Å, 4 Al (2 at 3.45 and 2 at 3.75 Å) and 6 La (2 at 3.60, 2 at 3.63 and 2 at 3.90 Å)", "La2": "4 Al at 3.35 Å, 4 Mg (2 at 3.60 and 2 at 3.63 Å) and 6 La (2 at 3.60, 2 at 3.63 and 2 at 3.90 Å)", "Mg": "2 Al at 2.81 Å (88° apart) and 8 La (4 at 3.38, 2 at 3.60 and 2 at 3.63 Å)", "Al": "2 Mg at 2.81 Å (88° apart) and 8 La (4 at 3.35, 2 at 3.45 and 2 at 3.75 Å)"}, "shortest_distances_of_other_pairs_Å": {"Mg–Mg": 3.9, "Al–Al": 3.9}, "lowest_mixture_of_other_formulas": [{"formula": "LaAl", "space_group": "Cmcm", "share_of_atoms": 0.375, "formation_energy_eV_per_atom": -0.466, "structure_is_from": "the Materials Project"}, {"formula": "LaMg2", "space_group": "Fd-3m", "share_of_atoms": 0.375, "formation_energy_eV_per_atom": -0.15, "structure_is_from": "the Materials Project"}, {"formula": "La3Al", "space_group": "P6_3/mmc", "share_of_atoms": 0.25, "formation_energy_eV_per_atom": -0.259, "structure_is_from": "the Materials Project"}], "energy_above_that_mixture_meV_per_atom": 66}, "structure": {"cell": {"a": 3.898, "b": 5.387, "c": 10.924}, "sites": [["La", "2a", 0, 0, 0], ["La", "2b", 0, 0.5, 0.2225], ["Mg", "2a", 0, 0, 0.4454], ["Al", "2b", 0, 0.5, 0.7606]], "relaxed_in": "r²SCAN", "before_relaxation": {"source": "a calculated one from the Alexandria database", "space_group": "Imm2", "cell": {"a": 3.868, "b": 5.396, "c": 10.902}, "sites": [["La", "2a", 0, 0, 0], ["La", "2b", 0, 0.5, 0.224], ["Mg", "2a", 0, 0, 0.448], ["Al", "2b", 0, 0.5, 0.758]]}}, "notes_on_the_results": {"notes": ["DFT reaches this structure both by itself and after a learned potential has taken the relaxation's first steps. No distortion of lower symmetry was looked for, except any that an order of spins or orbitals brings, so the crystal may be unstable against one.", "Another structure of this formula, one from the Materials Project in space group Fm-3m, lies 42 meV per atom below the crystal. That structure has a formation energy of −0.272 eV per atom and 29.4 Å³ per atom, and is listed with 4 atoms in its primitive cell. On its own mesh of k-points, that structure's gap is zero in r²SCAN.", "The magnetic order is undecided, since a rougher run with opposed spins, which are slight within the atomic spheres, ended near or below parallel spins and wasn't followed up. DFT often gives a metal weak moments that the real one lacks, so this one's may not be real."]}, "run_times": {"relaxation_and_ground_state": ["The learned potential PET-MAD, first guess at the structure, which DFT may not use (4 atoms): 13 s on 4 vCPUs (AMD EPYC).", "r²SCAN single point, 8 runs: from 13 s (4 atoms, 320 k-points, light settings) to 77 s (8 atoms, 160 k-points, spin-polarised, light settings) on 4 vCPUs (Intel Xeon), summing to 4.9 min.", "r²SCAN single point, 2 runs (8 atoms, 200 k-points, spin-polarised, light settings): 16 to 30 s each on 16 vCPUs (Intel Xeon).", "r²SCAN relaxation, 4 runs (4 atoms, spin-polarised): from 11 s (320 k-points, 2 steps) to 1.7 min (1,728 k-points, 6 steps) on 16 vCPUs, summing to 3.0 min.", "r²SCAN relaxation (4 atoms, 128 k-points, spin-polarised, 3 steps): 33 s on 4 vCPUs (Intel Xeon).", "r²SCAN single point with band energies (4 atoms, 1,728 k-points, bands at 307 k-points, spin-polarised): 47 s on 16 vCPUs (Intel Xeon).", "Together these used 95 vCPU-minutes."]}}